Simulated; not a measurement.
{"formula": "ScCrPt4Ga2", "space_group": "P4/mmm", "property": "magnetocrystalline anisotropy and orbital moments", "method": {"name": "r²SCAN with spin–orbit coupling, in the projected form, by second variation, summed by tetrahedra", "program": "dft", "known_error": "On 20 ferromagnetic metals in our tests, given their measured structures and orders, it had the measured easy direction for 16 and the anisotropy constant within a factor of two for 10, but another order can reverse its sign. r²SCAN has no unique form for spins that can tilt. On 60 random magnets with small cells, in the DFT code but with smearing, older PAW data and coarser k-meshes, the spin–orbit part in its multicollinear form, which we trust less, differed from the projected form's by a median of 21%, and had the other sign for 6. In the projected form, second variation came within 10% of self-consistent runs for 56 of the 58 of those that had both."}, "notes": ["With so heavy an element, second variation can be a third off a self-consistent result.", "The anisotropy is for 0 K, and includes the dipolar energy. We haven't tested the orbital moments against measurements.", "An element's sites are numbered as they come in the structure.", "The remaining notes are on the crystal's structure and ground state.", "r²SCAN puts the magnetic metals Cr, Fe and Co too low in energy beside many of their compounds, so one that has been made can seem unstable, most of all where that element is among its competing phases.", "r²SCAN can give a metal moments that are too large, or that the real one lacks, and can choose the wrong order."], "structure": {"cell": {"a": 4.039, "c": 7.444}, "sites": [["Sc", "1a", 0, 0, 0], ["Cr", "1d", 0.5, 0.5, 0.5], ["Pt", "4i", 0, 0.5, 0.2543], ["Ga", "1b", 0, 0, 0.5], ["Ga", "1c", 0.5, 0.5, 0]], "relaxed_in": "r²SCAN", "starting_structure": "a calculated one from the Open Quantum Materials Database"}, "values": {"anisotropy_constant_MJ_per_m3": 3.08, "anisotropy_energy_meV_per_magnetic_atom": 2.3, "easy_axis": "c", "direction_is_clear_of_the_k_point_error": true, "orbital_moments_μB": {"spins along c": {"Cr": 0.063, "Pt": 0.009, "Ga1": 0.004}, "spins along a": {"Cr": 0.031, "Pt": -0.005, "Ga1": 0.0}}}, "ground_state": {"method": "r²SCAN", "program": "dft", "energy_above_hull_meV_per_atom": 58, "magnetic_order": "antiferromagnetic"}, "notes_on_the_results": {"notes": ["In the calculated order, spins are parallel out to 5.71 Å, and opposed in all of the Cr–Cr pairs at 7.44 Å and in none at 8.08 Å. The real crystal's pattern can be another.", "Spin–orbit coupling is added to the collinear state by second variation. In r²SCAN the spin moments within atomic spheres are Cr ±3.30, Pt ±0.06, Ga1 ±0.04 μB.", "The easy axis is c. Spins at right angles to it, along a, cost 2.33 meV per magnetic atom more, so K = 3.08 MJ/m³, to within about 0.08 from the k-points and how they are summed.", "In meV per magnetic atom, the energy along a less that along c is made of +2.41 from spin–orbit coupling in second variation with smearing, −0.01 from removing the smearing and −0.06 from the dipolar fields between the atoms (without a sample's shape). Half the change in each element's spin–orbit energy is Sc +0.00, Cr −0.19, Pt +2.71, Ga −0.10. That splits what two elements cause together equally between them, and would add up to the first part if second order were exact.", "Orbital moments are means over a site's atoms, projected on orthogonalised (Löwdin) atomic orbitals, in second variation, and positive where parallel to the atom's spin.", "The dipolar part is summed over the spin density of the run without spin–orbit coupling. It leaves out each atom's field on itself, taking an atom to be all the points that lie nearest to it.", "In its projected form, r²SCAN sees the spin density only along the direction that is being tested, so a tilt of the spins away from that direction has no exchange field.", "The finest k-mesh has 1,944 points. The directions' energies are summed on it by tetrahedra, which have no smearing but converge more slowly with the k-mesh. The density, the spin and orbital moments and the elements' shares have a Gaussian smearing of 0.1 eV. The PAW data and the cutoff, of 627 eV, are the defaults of the DFT code."]}, "run_times": {"this_property": ["r²SCAN single point (16 atoms, 243 k-points, spin-polarised): 97 s on 8 vCPUs (Intel Xeon).", "NumPy and SciPy, dipolar sum over the spin density: 17 s on 8 vCPUs (Intel Xeon).", "r²SCAN single point with force-theorem magnetic anisotropy, continued from the converged state (16 atoms, 243 k-points, 1,944-point k-mesh for the non-self-consistent bands, spin-polarised): 13 min on 8 vCPUs (Intel Xeon).", "Together these used 1.9 vCPU-hours."]}}